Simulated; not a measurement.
{"formula": "CdCr2O4", "space_group": "Fd-3m", "property": "relaxed structure and ground state", "method": {"name": "revPBE", "program": "dft", "in_general": "The crystal is relaxed with density functional theory in a plane-wave PAW code, using revPBE, a GGA functional, with spin. DFT starts from a learned potential's guess (PET-MAD or PET-OMat) where that lies near the starting structure, and from the starting structure too where the guess goes far. A few collinear magnetic orders are tried wherever a moment survives, and the relaxation keeps the starting symmetry unless such an order lowers it. All this is at 0 K, for perfectly ordered crystals, without zero-point energy, spin–orbit coupling, a Hubbard U or long-range dispersion forces."}, "structure": {"origin_choice": 2, "cell": {"a": 8.737}, "sites": [["Cd", "8a", 0.125, 0.125, 0.125], ["Cr", "16d", 0.5, 0.5, 0.5], ["O", "32e", 0.2689, 0.2689, 0.2689]], "relaxed_in": "revPBE", "starting_structure": "a measured one from the Crystallography Open Database", "before_relaxation": {"space_group": "Fd-3m", "origin_choice": 2, "cell": {"a": 8.596}, "sites": [["Cd", "8a", 0.125, 0.125, 0.125], ["Cr", "16d", 0.5, 0.5, 0.5], ["O", "32e", 0.2646, 0.2646, 0.2646]]}}, "values": {"volume_Å3_per_atom": 11.91, "density_g_per_cm3": 5.59, "formation_energy_eV_per_atom": -1.615, "band_gap_eV": 1.39, "least_direct_gap_eV": 1.54, "magnetic_order": "antiferromagnetic", "net_spin_moment_μB_per_formula_unit": 0.0, "largest_atomic_spin_moment_μB": 2.42}, "measured": ["Measured at an unlisted temperature: a = 8.596 Å (Raccah et al., Journal of Applied Physics, 1966; COD 9012052). The relaxed volume is 5.0% larger. In the measured cell, the relaxed fractional coordinates put every atom within 0.07 Å of its measured place. One Cd atom's 4 nearest O in the measured crystal lie at a mean of 2.08 Å, and in the relaxed one the same atoms lie at a mean of 2.18 Å. Either the calculation or the measurement may be at fault, since published coordinates are often much less sure than the cell."], "notes_on_the_results": {"notes": ["Relaxed CdCr₂O₄: space group Fd-3m, 14 atoms in the primitive cell, 11.91 Å³ per atom, 5.59 g/cm³", "Neighbours: Cd has 4 O at 2.18 Å [CdO₄ tetrahedron]. Cr has 6 O at 2.03 Å [CrO₆ octahedron, angles 80 to 100°]. O has 3 Cr at 2.03 Å and 1 Cd at 2.18 Å. The shortest Cr–Cr distance is 3.09 Å, Cd–Cr 3.62 Å and Cd–Cd 3.78 Å.", "Formation energy: −1.615 eV per atom, from hcp Cd (space group P6_3/mmc), antiferromagnetic bcc Cr (space group Im-3m) and O₂ molecules.", "Magnetism: antiferromagnetic, with no net moment. Spins are opposed in 2/3 of the Cr–Cr pairs at 3.09 Å. The spins form (210) layers 1.0 Å apart, two up and two down. The moments within atomic spheres, whose radii are about 0.4 of each atom's shortest bond and so grow with it, are Cr ±2.42 μB.", "This is the lowest state found from six collinear starts. On the structure relaxed from parallel spins, rougher runs with fewer k-points give the states these energies in meV per Cr, by the share of Cr–Cr pairs that are opposed: this order (2/3 at 3.09 Å and 1/3 at 5.36 Å), −5.4; 1/3 at 3.09 Å and 2/3 at 5.36 Å, −3.4; 2/3 at 3.09 Å and 2/3 at 5.36 Å, −1.8; half at 3.09 Å and half at 5.36 Å, −1.4; parallel, 0. With each relaxed and with the full k-points, this state lies 7.7 meV per Cr below parallel spins. The list leaves out the state without moments, which lies at +1682.", "This order strains the crystal by up to 0.4% and shifts atoms by up to 0.01 Å, which is averaged out in the structure above.", "Band gap (revPBE): 1.39 eV, indirect. The least direct gap is 1.54 eV. That is in the zone of the magnetic cell, which is twice as large as the crystal's primitive cell and folds its bands."]}, "run_times": {"this_calculation": ["revPBE single point, 9 runs: from 2 s (14 atoms, 4×4×4 k-mesh, light settings) to 1.8 min (28 atoms, 108 k-points, spin-polarised) on 4 vCPUs, summing to 3.2 min.", "revPBE relaxation, 2 runs (14 atoms, 4×4×4 k-mesh, spin-polarised): 24 s (4 steps) and 45 s (5 steps) on 4 vCPUs.", "revPBE relaxation (28 atoms, 36 k-points, spin-polarised, 5 steps): 37 s on 16 vCPUs (AMD EPYC).", "revPBE single point with band energies, 2 runs (28 atoms, 108 k-points, spin-polarised): 34 s (bands at 42 k-points) and 43 s (bands at 13 k-points) on 16 vCPUs.", "Together these used 48 vCPU-minutes."]}}